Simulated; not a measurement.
{"formula": "KNbO3", "space_group": "Pm-3m", "property": "relaxed structure and ground state", "method": {"name": "vdW-DF2", "program": "VASP 6.6.1", "in_general": "The crystal is relaxed with density functional theory in VASP, a plane-wave PAW code, using vdW-DF2, a nonlocal van der Waals functional, with spin. DFT starts from a learned potential's guess (PET-MAD or PET-OMat) where that lies near the starting structure, and from the starting structure too where the guess goes far. A few collinear magnetic orders are tried wherever a moment survives, and the relaxation keeps the starting symmetry unless such an order lowers it. All this is at 0 K, for perfectly ordered crystals, without zero-point energy, spin–orbit coupling or a Hubbard U. VASP gives the energies, forces and stresses, and our own optimiser moves the atoms and the cell, with the stress corrected for the finite cutoff."}, "structure": {"cell": {"a": 4.077}, "sites": [["K", "1a", 0, 0, 0], ["Nb", "1b", 0.5, 0.5, 0.5], ["O", "3c", 0, 0.5, 0.5]], "relaxed_in": "vdW-DF2", "starting_structure": "a calculated one from the Materials Project", "before_relaxation": {"space_group": "Pm-3m", "cell": {"a": 4.09}, "sites": [["K", "1a", 0, 0, 0], ["Nb", "1b", 0.5, 0.5, 0.5], ["O", "3c", 0, 0.5, 0.5]]}}, "values": {"volume_Å3_per_atom": 13.56, "density_g_per_cm3": 4.41, "formation_energy_eV_per_atom": -2.884, "band_gap_eV": 1.53, "least_direct_gap_eV": 2.18, "magnetic_order": "none"}, "measured": ["Measured at an unlisted temperature, in space group Amm2: a = 3.971 Å, b = 5.697 Å and c = 5.720 Å (Katz and Megaw, Acta Crystallographica, 1967; COD 2310011). The relaxed volume is 4.7% larger. The relaxed crystal is more symmetric than the measured one: its cell's shape differs by strains of up to 1.1%, and its atoms are displaced by up to 0.12 Å."], "notes_on_the_results": {"notes": ["Relaxed KNbO₃: space group Pm-3m, 5 atoms in the primitive cell, 13.56 Å³ per atom, 4.41 g/cm³", "Neighbours: K has 12 O at 2.88 Å [KO₁₂ cuboctahedron]. Nb has 6 O at 2.04 Å [NbO₆ octahedron]. O has 2 Nb at 2.04 Å (180° apart) and 4 K at 2.88 Å. The shortest K–Nb distance is 3.53 Å.", "Formation energy: −2.884 eV per atom, from bcc K (space group Im-3m), bcc Nb (space group Im-3m) and O₂ molecules.", "Magnetism: no moments survive from a start with parallel spins.", "Band gap (vdW-DF2): 1.53 eV, indirect, from R to Γ. The least direct gap is 2.18 eV, at Γ."]}, "run_times": {"this_calculation": ["The learned potential PET-MAD, first guess at the structure, which DFT may not use (5 atoms): 11 s on 4 vCPUs (AMD EPYC).", "VASP, vdW-DF2 single point, 2 runs (5 atoms): 22 s (5×5×5 k-mesh, spin-polarised, light settings) and 28 s (250 k-points) on 16 vCPUs (AMD EPYC).", "The learned potential PET-OMat, finite-difference Hessian to precondition DFT's relaxation (5 atoms): 10 s on 4 vCPUs (AMD EPYC).", "VASP, vdW-DF2 relaxation (5 atoms, 5×5×5 k-mesh, 3 steps): 49 s on 16 vCPUs (Intel Xeon).", "VASP, vdW-DF2 single point with band energies (5 atoms, 128 k-points, bands at 52 k-points): 34 s on 16 vCPUs (AMD EPYC).", "Together these used 37 vCPU-minutes."]}}